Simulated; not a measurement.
{"formula": "Hf2TiNbN", "space_group": "P4/mmm", "property": "relaxed structure and formation energy", "method": {"name": "r²SCAN", "program": "dft", "known_error": "On compounds other than oxides and halides in our tests, it missed measured formation enthalpies by 0.06 eV per atom and volumes by 1.6% on average. Its competing phases and elements may have used any of our builds. Put on one zero, their energies agreed within 0.13 meV per atom in nine of ten, but about one magnetic run in fifty ended in another state."}, "notes": ["A learned potential took the relaxation's first steps, and DFT finished it. No distortion of lower symmetry was looked for, except any that an order of spins or orbitals brings, so the crystal may be unstable against one.", "The values with spin–orbit coupling rest on a further run, with no atom moved. All the others leave it out.", "The hull is built from a list of measured and predicted phases of these elements, in the same method. Most of those were relaxed by a learned potential and then loosely by DFT, which in a few left the potential's cell as it was.", "In our tests the cohesive energies of 22 transition metals missed by 0.4 eV per atom on average, and a compound carries its elements' errors in proportion.", "The states at the Fermi level are averaged over about 0.1 eV.", "The formation energy is relative to hcp Hf, ω-Ti (lower in r²SCAN than its usual form), bcc Nb and N₂ molecules.", "Our list of phases has no other structure of this formula, so none was compared."], "values": {"formation_energy_eV_per_atom": -0.788, "energy_above_hull_meV_per_atom": 79, "cohesive_energy_eV_per_atom": 6.51, "band_gap_eV": 0.0, "states_at_fermi_level_per_eV_per_atom": 0.57, "unenhanced_sommerfeld_coefficient_mJ_per_K2_per_mol_of_atoms": 1.35, "density_g_per_cm3": 10.3, "volume_Å3_per_atom": 16.51, "magnetic_order": "none", "formation_energy_with_spin_orbit_eV_per_atom": -0.79, "band_gap_with_spin_orbit_eV": 0.0, "states_at_fermi_level_with_spin_orbit_per_eV_per_atom": 0.57, "dimensions_of_bonding": 3, "is_polar": false, "nearest_neighbours_Å": {"Ti–N": 2.04, "Hf–N": 2.25, "Hf–Nb": 3.04}, "neighbours": {"Hf": "2 N at 2.25 Å (180° apart), 4 Ti at 3.04 Å, 4 Nb at 3.04 Å and 4 Hf at 3.18 Å", "Ti": "2 N at 2.04 Å (180° apart), 8 Hf at 3.04 Å and 4 Nb at 3.18 Å", "Nb": "8 Hf at 3.04 Å and 4 Ti at 3.18 Å [cuboctahedron]", "N": "2 Ti at 2.04 Å and 4 Hf at 2.25 Å [NTi₂Hf₄ octahedron]"}, "lowest_mixture_of_other_formulas": [{"formula": "Hf3N", "space_group": "P6_322", "share_of_atoms": 0.4, "formation_energy_eV_per_atom": -1.051, "structure_is_from": "Alexandria"}, {"formula": "HfTi2N", "space_group": "Cmmm", "share_of_atoms": 0.4, "formation_energy_eV_per_atom": -1.117, "structure_is_from": "OQMD"}, {"formula": "Nb", "share_of_atoms": 0.2}], "energy_above_that_mixture_meV_per_atom": 79}, "structure": {"cell": {"a": 4.493, "c": 4.088}, "sites": [["Hf", "2e", 0, 0.5, 0.5], ["Ti", "1a", 0, 0, 0], ["Nb", "1c", 0.5, 0.5, 0], ["N", "1b", 0, 0, 0.5]], "relaxed_in": "r²SCAN", "before_relaxation": {"source": "a calculated one from the Alexandria database", "space_group": "P4/mmm", "cell": {"a": 4.496, "c": 4.113}, "sites": [["Hf", "2e", 0, 0.5, 0.5], ["Ti", "1a", 0, 0, 0], ["Nb", "1c", 0.5, 0.5, 0], ["N", "1b", 0, 0, 0.5]]}}, "notes_on_the_results": {"notes": ["No lower state came from starting with parallel or opposed spins."]}, "run_times": {"relaxation_and_ground_state": ["The learned potential PET-MAD, first guess at the structure, which DFT may not use (5 atoms): 12 s on 4 vCPUs (AMD EPYC).", "r²SCAN single point, 11 runs: from 7 s (5 atoms, 384 k-points, light settings) to 25 s (10 atoms, 192 k-points, spin-polarised, light settings) on 4 vCPUs (AMD EPYC), summing to 2.5 min.", "r²SCAN relaxation (5 atoms, 432 k-points, 6 steps): 17 s on 4 vCPUs (AMD EPYC).", "r²SCAN single point with band energies (5 atoms, 504 k-points, bands at 249 k-points): 11 s on 4 vCPUs (AMD EPYC).", "r²SCAN single point with density of states (5 atoms, 250 k-points, 2,000-point k-mesh for the density of states): 10 s on 4 vCPUs (AMD EPYC).", "r²SCAN+SOC single point with density of states (5 atoms, 250 k-points, 2,000-point k-mesh for the density of states): 13 s on 16 vCPUs (AMD EPYC).", "Together these used 17 vCPU-minutes."]}}